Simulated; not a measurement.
{"material": "amorphous Ta₃₉Zr₃₂Hf₂₉ oxide", "family": "optical oxide films and glasses", "design": {"base": "Ta", "second": "Zr", "second_percent": 32, "third": "Hf", "third_percent": 29, "fourth": null, "fourth_percent": 0}, "nominal_atomic_percent": {"Hf": 9.08, "O": 68.7, "Ta": 12.21, "Zr": 10.02}, "method": "One cell of this glass, which learned potentials quenched from the melt and DFT then relaxed. One cell's values scatter about the glass's. Springs kept the hot anions from pairing. So fast a quench leaves more disorder than a real glass has, and the composition may really crystallise or unmix. VASP then calculated the cells in r²SCAN+rVV10 at one k-point, without spin. A cell counts as relaxed if no force is over 0.15 eV/Å. A learned potential proposes how the ions follow a strain or a field, and directions in which it slides are pinned. That can leave one cell's modulus a fifth too high. The moduli are Voigt's averages, an upper bound. Neighbours are counted within 1.32 times the cation's usual distance to its three nearest anions, and their means are over the cations. The mean bond length averages each kind of bond's median. The formation energy is from the elements' crystals and molecules, whose runs had their own cutoff and k-meshes, with no correction. The electrons' responses are plain r²SCAN's. The spectrum is of independent electrons on a finer mesh, with the empty bands raised by HSE06's shift. Tauc's line is fitted where α is 30,000 to 200,000 per cm, and no gap is given where it ends well below the cells' lowest transitions. The index is at 633 nm, from ε∞ in a finite field, with that spectrum's dispersion.", "check_against_measurements": {"summary": "Against measurements on dense films and bulk glasses of oxides and oxynitrides, this method's mean error, and its root-mean-square error in a change, were: density 1% low and 5% (45 cases); Young's modulus 18% low and 21% (29 cases); index 1% high and 3% (34 cases); dielectric constant κ 3% low and 37% (76 cases); Tauc gap 13% low and 23% (31 cases, and 1 with no value). Over amorphous materials of all sorts, they were 1% high and 2% for 50 bond lengths, and 1% high and 13% for 53 coordination numbers. No formation energy or thermal conductivity was compared.", "properties": {"density": {"bar": "met", "least_change_taken_as_resolved": "12%"}, "Young's modulus": {"bar": "missed, with an error in a change of 21% (23% among films), against a bar of 11% and 64% for predicting no change", "least_change_taken_as_resolved": "26%"}, "refractive index": {"bar": "missed, with an error in a change of 4.1% among films, against a bar of 3.5% and 19% for predicting no change", "least_change_taken_as_resolved": "7%"}, "dielectric constant κ": {"bar": "missed, with an error in a change of 37% (45% among films), against a bar of 15% and 90% for predicting no change", "least_change_taken_as_resolved": "57%"}, "Tauc gap": {"bar": "missed, with an error in a change of 23%, against a bar of 9% and 39% for predicting no change", "least_change_taken_as_resolved": "26%"}, "mean bond length": {"bar": "missed, with an error in a change of 2.7% among films, against a bar of 2% and 22% for predicting no change", "least_change_taken_as_resolved": "4%"}, "mean coordination number": {"bar": "missed, with an error in a change of 13% (15% among films), against a bar of 10% and 69% for predicting no change", "least_change_taken_as_resolved": "17%"}}}, "known_limit": "In the comparison with measurements, five of nine films with much La or Zr had a calculated κ of 1.6 to 1.8 times the measured one, though two of LaLuO₃ had a third too little. So a rise in κ that comes from adding either may not be real.", "atoms_in_the_cell": {"Hf": 9, "O": 68, "Ta": 12, "Zr": 10}, "density_g_per_cm3": 7.506, "youngs_modulus_gpa": 130.411, "mean_coordination": 6.194, "mean_bond_length_angstrom": 2.058, "formation_energy_ev_per_atom": -3.429, "static_dielectric_constant": 18.833, "refractive_index": 2.12, "tauc_gap_ev": 5.139, "bulk_modulus_gpa": 107.108, "shear_modulus_gpa": 50.271, "electronic_dielectric_constant": 4.334, "hse06_gap_between_levels_at_gamma_ev": 4.92, "failures": [], "structure_from_the_learned_potential": {"cubic_cell_side_angstrom": 10.86, "positions_angstrom": {"Hf": [[5.16, 5.048, 3.418], [7.534, 5.358, 8.389], [4.55, 1.908, 4.114], [7.725, 7.305, 3.02], [9.555, 6.847, 5.687], [10.021, 4.29, 3.491], [9.188, 1.466, 1.785], [1.58, 2.757, 1.329], [7.629, 4.508, 0.817]], "O": [[6.571, 8.991, 3.235], [7.206, 6.194, 10.197], [1.358, 3.211, 6.2], [3.022, 0.781, 5.283], [1.769, 8.159, 2.096], [3.187, 4.789, 9.245], [0.392, 10.006, 8.45], [5.617, 3.147, 2.885], [2.64, 2.076, 3.183], [3.069, 10.237, 7.827], [5.828, 2.453, 5.686], [2.458, 9.645, 10.609], [5.598, 5.734, 7.615], [0.081, 7.747, 4.342], [9.603, 3.095, 5.027], [7.795, 6.994, 6.971], [10.204, 10.346, 1.621], [6.207, 9.064, 6.043], [6.912, 3.424, 8.267], [3.789, 4.001, 4.607], [1.828, 7.489, 8.771], [5.381, 0.182, 7.269], [6.962, 9.74, 10.268], [5.607, 4.261, 0.254], [6.761, 5.708, 2.229], [0.127, 5.287, 5.408], [1.658, 0.788, 0.817], [7.104, 1.009, 8.647], [0.448, 4.148, 8.549], [9.063, 0.679, 10.677], [0.285, 0.647, 5.623], [4.092, 7.746, 6.591], [10.192, 6.377, 9.49], [9.627, 2.205, 7.771], [5.492, 0.083, 4.523], [8.72, 4.199, 9.844], [4.329, 6.838, 10.176], [10.524, 2.948, 0.399], [10.599, 7.826, 7.003], [9.112, 5.013, 7.065], [3.791, 9.008, 3.959], [1.47, 10.26, 3.218], [0.004, 8.659, 10.783], [8.183, 0.534, 3.179], [0.088, 1.92, 2.87], [8.626, 3.391, 2.379], [4.574, 1.152, 10.195], [9.603, 5.408, 1.182], [2.116, 2.596, 9.983], [4.756, 0.735, 2.216], [5.938, 8.224, 8.479], [7.983, 8.052, 1.198], [1.194, 4.27, 3.281], [6.071, 6.463, 4.639], [3.521, 3.243, 1.126], [2.534, 6.564, 4.547], [4.026, 2.674, 7.811], [8.963, 8.916, 8.98], [1.492, 4.879, 0.488], [8.902, 5.887, 3.922], [7.367, 2.412, 0.499], [4.924, 8.798, 1.153], [1.696, 1.444, 7.958], [2.641, 5.178, 6.919], [8.272, 10.58, 6.524], [3.969, 5.9, 2.214], [1.961, 9.292, 5.734], [8.488, 8.348, 4.644]], "Ta": [[10.625, 4.828, 10.567], [10.291, 3.562, 6.7], [0.014, 8.03, 8.822], [1.334, 10.671, 7.045], [4.963, 9.748, 2.707], [5.959, 7.193, 6.401], [1.161, 9.69, 1.113], [1.776, 8.243, 4.032], [2.064, 4.809, 5.05], [2.229, 3.433, 8.212], [1.343, 1.01, 4.088], [5.73, 2.063, 7.474]], "Zr": [[6.093, 7.915, 10.505], [3.698, 5.171, 0.377], [7.599, 10.243, 4.746], [5.287, 2.258, 0.815], [2.753, 0.593, 9.734], [8.924, 9.495, 0.103], [8.496, 2.148, 9.429], [3.507, 6.594, 8.272], [4.164, 9.883, 6.041], [7.185, 9.863, 8.089]]}}, "structure_relaxed_by_dft": {"cubic_cell_side_angstrom": 10.853, "positions_angstrom": {"Hf": [[5.18, 5.04, 3.43], [7.543, 5.373, 8.391], [4.544, 1.916, 4.105], [7.708, 7.301, 3.044], [9.549, 6.845, 5.697], [10.015, 4.317, 3.45], [9.172, 1.477, 1.77], [1.59, 2.742, 1.306], [7.622, 4.515, 0.818]], "O": [[6.572, 8.99, 3.255], [7.194, 6.19, 10.203], [1.362, 3.197, 6.167], [3.016, 0.785, 5.262], [1.775, 8.141, 2.104], [3.182, 4.771, 9.242], [0.406, 10.008, 8.5], [5.621, 3.137, 2.875], [2.641, 2.08, 3.156], [3.055, 10.243, 7.822], [5.838, 2.439, 5.684], [2.475, 9.623, 10.614], [5.605, 5.738, 7.621], [0.085, 7.711, 4.337], [9.595, 3.106, 4.988], [7.801, 7.013, 6.984], [10.193, 10.342, 1.622], [6.205, 9.071, 6.037], [6.924, 3.439, 8.264], [3.805, 3.988, 4.605], [1.796, 7.46, 8.757], [5.371, 0.183, 7.274], [6.953, 9.742, 10.283], [5.614, 4.255, 0.247], [6.762, 5.705, 2.232], [0.146, 5.29, 5.412], [1.639, 0.778, 0.803], [7.106, 1.022, 8.648], [0.45, 4.153, 8.537], [9.056, 0.681, 10.663], [0.273, 0.645, 5.614], [4.093, 7.757, 6.614], [10.132, 6.369, 9.469], [9.618, 2.21, 7.74], [5.486, 0.084, 4.512], [8.717, 4.212, 9.843], [4.323, 6.831, 10.165], [10.512, 2.944, 0.375], [10.579, 7.872, 6.991], [9.098, 5.014, 7.039], [3.789, 8.995, 3.982], [1.469, 10.258, 3.21], [10.851, 8.639, 10.786], [8.149, 0.532, 3.145], [0.085, 1.932, 2.845], [8.613, 3.391, 2.375], [4.578, 1.141, 10.176], [9.627, 5.39, 1.209], [2.105, 2.573, 9.972], [4.747, 0.74, 2.212], [5.945, 8.219, 8.479], [7.97, 8.037, 1.216], [1.205, 4.272, 3.276], [6.073, 6.472, 4.637], [3.53, 3.22, 1.104], [2.554, 6.561, 4.549], [4.023, 2.672, 7.803], [8.946, 8.906, 8.99], [1.5, 4.868, 0.483], [8.881, 5.878, 3.944], [7.38, 2.415, 0.495], [4.926, 8.772, 1.183], [1.679, 1.452, 7.933], [2.638, 5.156, 6.913], [8.273, 10.566, 6.539], [3.982, 5.869, 2.219], [1.95, 9.287, 5.735], [8.495, 8.347, 4.653]], "Ta": [[10.625, 4.823, 10.544], [10.284, 3.567, 6.66], [10.834, 8.03, 8.824], [1.303, 10.659, 7.043], [4.959, 9.748, 2.728], [5.963, 7.204, 6.41], [1.162, 9.671, 1.117], [1.78, 8.239, 4.038], [2.071, 4.803, 5.029], [2.227, 3.423, 8.184], [1.341, 1.026, 4.082], [5.741, 2.063, 7.48]], "Zr": [[6.081, 7.907, 10.515], [3.703, 5.155, 0.373], [7.6, 10.242, 4.749], [5.302, 2.245, 0.81], [2.749, 0.58, 9.718], [8.912, 9.488, 0.132], [8.512, 2.16, 9.416], [3.486, 6.577, 8.266], [4.155, 9.881, 6.049], [7.181, 9.862, 8.102]]}}, "run_times": ["melt and quench on the learned potential PET-MAD-S 1.6 (with VASP's single points, to correct its pressure), 6 runs (99 atoms): 5,233 to 12,994 s each on 4 vCPUs (AMD EPYC, Intel Xeon).", "r²SCAN+rVV10 relaxation in VASP, 6 runs (99 atoms): 619 to 1,696 s each on 16 vCPUs (AMD EPYC, Intel Xeon).", "r²SCAN response to a field in VASP, 4 runs (99 atoms): 1,136 to 3,848 s each on 16 vCPUs (AMD EPYC, Intel Xeon).", "r²SCAN+rVV10 force constants in VASP, 4 runs (99 atoms): 466 to 996 s each on 16 vCPUs (AMD EPYC, Intel Xeon).", "r²SCAN+rVV10 elastic constants in VASP, 6 runs (99 atoms): 820 to 2,060 s each on 16 vCPUs (AMD EPYC, Intel Xeon).", "HSE06 levels in VASP, 4 runs (99 atoms): 171 to 573 s each on 16 vCPUs (AMD EPYC, Intel Xeon).", "r²SCAN optical spectrum in VASP, 4 runs (99 atoms): 877 to 1,386 s each on 16 vCPUs (AMD EPYC)."]}